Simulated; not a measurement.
{"material": "amorphous C₇₂H₂₈ at 2.498 g/cm³", "nominal_atomic_percent": {"C": 72.0, "H": 28.0}, "how_its_cells_were_made": "Learned potentials (NEPs) cooled 6 melts of about 122 atoms (starting temperature 4000 K) at 8.8 to 35 K/ps, at the stated density. Of several coolings of each, the amorphous one of lowest energy was annealed by the learned potential PET-MAD. The amorphous ones were 5 from NEP89. VASP, in r²SCAN+rVV10 without spin, then relaxed each glass's atoms at 0 K. Springs hindered gas molecules from forming while it was hot. The density is an input. So fast a quench leaves far more dangling bonds than a real film has, and the composition may really crystallise or unmix.", "remarks": ["Some of these results are doubtful; see the notes after them."], "cell": "Number 5 of 5. One cell's values scatter about the glass's.", "atoms_in_the_cell": {"C": 87, "H": 34}, "structure": {"method": "A learned potential's quench, last relaxed in r²SCAN+rVV10 by our DFT code.", "cubic_cell_side_angstrom": 8.952, "positions_angstrom": {"C": [[5.57, 4.23, 6.93], [6.09, 2.61, 5.08], [6.27, 3.93, 4.41], [0.47, 4.23, 3.34], [5.74, 3.38, 0.26], [8.37, 2.48, 4.64], [8.18, 2.34, 2.27], [0.96, 8.76, 7.13], [4.18, 6.27, 0.83], [8.78, 3.13, 5.79], [7.06, 1.52, 2.83], [6.07, 2.81, 6.63], [6.65, 5.26, 6.85], [7.1, 1.66, 4.44], [2.69, 8.47, 8.73], [7.54, 8.82, 7.75], [7.25, 2.69, 7.54], [8.71, 3.05, 3.41], [3.36, 8.85, 6.5], [6.66, 6.21, 5.92], [5.76, 0.04, 5.96], [2.08, 5.69, 2.18], [4.4, 7.67, 1.37], [6.97, 2.89, 8.89], [6.14, 8.83, 7.29], [1.98, 2.3, 7.46], [6.61, 8.28, 3.72], [6.47, 6.19, 2.48], [7.28, 8.93, 2.59], [4.03, 4.73, 3.62], [5.67, 6.27, 4.82], [5.49, 8.37, 0.63], [6.24, 7.0, 3.67], [8.22, 8.82, 5.4], [1.55, 8.93, 4.81], [6.61, 6.05, 0.08], [3.77, 3.16, 1.68], [1.56, 6.71, 3.07], [5.0, 4.3, 8.33], [2.99, 0.81, 1.6], [8.6, 6.49, 1.42], [3.1, 8.37, 1.15], [2.97, 4.12, 0.76], [0.35, 4.45, 5.77], [5.13, 8.63, 8.27], [4.49, 4.58, 5.96], [1.34, 8.76, 8.47], [1.3, 4.53, 2.23], [3.73, 8.59, 7.82], [2.52, 0.12, 3.83], [3.88, 0.16, 4.19], [6.84, 0.18, 4.94], [1.96, 8.83, 6.15], [3.11, 5.54, 1.23], [7.92, 8.81, 0.14], [7.41, 5.59, 8.05], [3.46, 4.15, 8.31], [3.57, 1.84, 1.05], [0.15, 7.11, 2.71], [8.56, 8.83, 6.75], [5.16, 5.79, 8.78], [5.31, 3.24, 1.63], [0.72, 0.27, 1.92], [0.43, 6.32, 0.18], [1.53, 3.75, 1.09], [3.5, 3.37, 3.16], [8.54, 2.69, 7.14], [0.52, 3.14, 0.38], [4.36, 0.05, 5.52], [8.79, 8.62, 2.93], [5.12, 4.85, 4.63], [2.93, 3.33, 7.3], [8.84, 5.69, 8.06], [1.49, 6.11, 4.39], [7.14, 6.78, 1.27], [8.07, 3.13, 0.97], [0.68, 4.97, 4.52], [0.21, 8.86, 4.4], [5.75, 1.9, 2.21], [0.37, 0.01, 0.56], [0.67, 5.32, 6.89], [2.26, 6.43, 5.45], [3.38, 3.59, 5.96], [1.97, 0.81, 2.6], [6.92, 8.35, 1.15], [1.78, 6.11, 6.7], [0.67, 2.7, 8.03]], "H": [[3.96, 2.55, 3.69], [2.41, 1.54, 8.1], [4.84, 6.89, 5.18], [3.21, 5.27, 4.04], [7.44, 6.95, 5.95], [6.45, 3.75, 3.37], [4.92, 6.34, 7.86], [7.86, 4.15, 1.28], [1.7, 1.8, 2.95], [5.3, 2.14, 7.03], [4.18, 1.7, 0.17], [5.12, 2.21, 4.85], [2.18, 6.66, 7.54], [8.56, 5.44, 1.74], [3.59, 2.61, 5.52], [5.63, 1.21, 1.37], [2.52, 3.94, 5.38], [5.0, 1.61, 2.92], [2.37, 7.81, 1.74], [4.06, 5.52, 6.31], [4.29, 5.3, 2.76], [5.6, 4.11, 2.19], [8.48, 6.65, 3.48], [0.02, 1.59, 2.0], [5.54, 5.77, 2.16], [1.48, 6.48, 0.22], [4.57, 7.62, 2.44], [7.17, 4.4, 4.76], [3.12, 7.04, 5.3], [1.78, 1.9, 6.48], [4.59, 0.23, 3.4], [3.17, 5.15, 7.94], [7.08, 5.34, 2.79], [2.46, 3.28, 3.43]]}}, "density": {"method": "It's an input.", "g_per_cm3": 2.5}, "pressure": {"method": "The static pressure at that density, in r²SCAN+rVV10 by our DFT code.", "known_error": "It was within 1.5 GPa of VASP's in 19 films. It depends on the quench, and isn't a prediction of a deposited film's stress.", "caution": "Some of these results are doubtful; see the notes after them.", "gpa": 18.7, "notes_on_the_results": {"caution": ["At this density the quenched network is strongly compressed, so the values below aren't those of a film that is free of stress."]}}, "thermal_conductivity": {"method": "Calculated by the harmonic theory of Allen and Feldman, in r²SCAN+rVV10 without spin, by our plane-wave PAW DFT code. That relaxed the cell's atoms again at its volume, to 0.003 eV/Å, and found its force constants by perturbation theory, at 500 eV and the k-point (¼, ¼, ¼). They were interpolated to 4×4×4 wavevectors. The long-ranged forces of the Born charges are left out in this cell, where the filled and empty levels at that k-point, which may be a defect's, lie within 0.5 eV, and the levels there are smeared by 0.05 eV. A mode's diffusivity sums its couplings to the others by the heat flux, and we gave that sum's delta function a Gaussian's standard deviation of 2.9 meV, which is four spacings of the lower half of the modes. The modes have Bose–Einstein statistics, and the structure is frozen at every temperature. Anharmonicity, the long free paths of sound waves, any electrons' heat and a film's interfaces are left out.", "known_error": "It failed its check, and can read far too low. For 17 films of silicon nitride, silicon and carbon at room temperature, it gave a median 0.7 of the measured value, and 0.4 to 1.0 for eight in ten. It told them apart no better than one constant does. Hydrogenated silicon came out at a third of the measured value, and a bulk diamond-like carbon at under a tenth. Three carbon films read 0.8 to 1.5 at room temperature, and 0.4 to 0.9 at 100 K.", "cautions": ["Some of these results are doubtful; see the notes after them."], "at_300_k_w_per_m_k": 1.9, "along_x_y_and_z_at_300_k_w_per_m_k": [2.27, 0.916, 2.52], "by_temperature_w_per_m_k": {"100 K": 0.45, "150 K": 0.837, "200 K": 1.23, "250 K": 1.59, "300 K": 1.9, "400 K": 2.4, "500 K": 2.74, "600 K": 2.98}, "notes_on_the_results": {"cautions": ["In this cell, halving or doubling the Gaussian changes the value at 100 K by 26%."]}}, "notes_on_the_results": {"remarks": ["1 of the 6 melts ended with crystallites or stacked layers, and is left out."]}, "run_times": ["r²SCAN+rVV10 relaxation, perturbation theory and Allen–Feldman sums in our DFT code (121 atoms): 382 s on 16 vCPUs (AMD EPYC)."]}